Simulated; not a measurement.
{"material": "amorphous Si₀.₆Ho₀.₄O₁.₈ on monolayer MoTe₂", "family": "amorphous insulators on monolayer channels", "design": {"channel": "MoTe2", "host": "Si", "guest": "Ho", "share": 0.4, "nitrogen": 0}, "what": "one cell of amorphous Si₀.₆Ho₀.₄O₁.₈", "formula": "Ho16O72Si24", "method": "Quenched from the melt with the learned potential PET-MAD, which also gave the vibrations, and relaxed with its cell in r²SCAN (our DFT code). The gap with vibrations is from one snapshot, so its difference from the gap at rest is noisy. A gap is at Γ. It passes over one filled level for every 20 anions, and up to as many empty ones that are spread over fewer than ten atoms. The optical permittivity is from r²SCAN in VASP.", "check_against_measurements": {"summary": "This method failed its check, against 20 barriers for holes by photoemission on MoS₂ and WS₂ of one or more layers. A change of insulator was 1.31 eV off (root mean square), where 0.5 was allowed and predicting no change gives 1.28. The values were 1.0 eV off, and the worst, one each of TiO₂ and ZnO, 2.5 eV. Three changes of channel on silica were 0.95 eV off, against 0.57. Six conduction edges by internal photoemission were from 0.4 eV too low to 1.4 eV too high. These figures are from before hydrogen was tethered to the anions in the melt. The channel's gap, which the barrier for electrons subtracts, is unchecked, as are the density, the permittivity and the bonds.", "properties": {}}, "known_limit": "Where our DFT code holds a lanthanide's 4f shell in the core, it uses pslibrary's PAW files with an added f projector. That projector was set by agreement with VASP, so a repeat in VASP isn't wholly independent.", "caveats": ["The learned potential treated Ho as Y. DFT has Ho with its 4f shell in the core, so the edges leave out any 4f levels.", "By our own rule, a cell is partly crystallised if its cations' strongest Bragg peak is over half a perfect crystal's. Glassy ones have 0.15 to 0.4 of it, and some lie between.", "The hybrid's gaps of these glasses can miss those of real films by about 2 eV either way. Silica's is 9.9 eV against a measured 8.9 (Afanas'ev and Stesmans, 2000)."], "quench_ps": 13.8, "partly_crystallised": false, "density_g_cm3": 4.794, "optical_permittivity_zz": 2.776, "gap_ev": {"r2scan": 4.896, "hse06": 6.012, "dielectric_dependent_pbe0": 7.829, "dielectric_dependent_pbe0_with_vibrations": 7.71}, "cations": {"Ho": {"anions_around": 7.0, "median_bond_angstrom": 2.325}, "Si": {"anions_around": 4.0, "median_bond_angstrom": 1.626}}, "largest_force_left_ev_angstrom": 0.042, "structure_from_learned_potential": {"lattice_angstrom": [[11.65, 0.0, 0.0], [0.0, 11.65, 0.0], [0.0, 0.0, 11.65]], "sites_fractional": [["O", 0.2636, 0.1447, 0.2004], ["O", 0.1925, 0.7288, 0.006], ["O", 0.353, 0.954, 0.3009], ["O", 0.8999, 0.5322, 0.4381], ["Si", 0.5001, 0.855, 0.8259], ["Si", 0.8556, 0.2713, 0.442], ["Ho", 0.7085, 0.4632, 0.874], ["Si", 0.4959, 0.6254, 0.4872], ["O", 0.2318, 0.2769, 0.8395], ["O", 0.0129, 0.6992, 0.5193], ["O", 0.3738, 0.8427, 0.7799], ["Si", 0.402, 0.3136, 0.6075], ["O", 0.3283, 0.3515, 0.266], ["O", 0.7673, 0.8563, 0.9875], ["O", 0.9561, 0.9708, 0.5168], ["Si", 0.1239, 0.7836, 0.4998], ["Ho", 0.7435, 0.4719, 0.5658], ["O", 0.1322, 0.5475, 0.8136], ["O", 0.1491, 0.4914, 0.424], ["Ho", 0.2742, 0.4588, 0.905], ["O", 0.3787, 0.5663, 0.4333], ["Ho", 0.8742, 0.2563, 0.7421], ["O", 0.0803, 0.9132, 0.0907], ["Si", 0.173, 0.2327, 0.7142], ["O", 0.297, 0.921, 0.0216], ["O", 0.2721, 0.2677, 0.6237], ["Si", 0.1885, 0.6374, 0.1157], ["O", 0.6744, 0.5373, 0.0451], ["O", 0.3842, 0.5851, 0.823], ["O", 0.5244, 0.7455, 0.4236], ["O", 0.8246, 0.1372, 0.4572], ["O", 0.7167, 0.9994, 0.2283], ["O", 0.9474, 0.9587, 0.2742], ["Ho", 0.6916, 0.7339, 0.7132], ["O", 0.2173, 0.5823, 0.6122], ["O", 0.1319, 0.8743, 0.859], ["O", 0.3084, 0.647, 0.1797], ["O", 0.4175, 0.4392, 0.6647], ["O", 0.896, 0.4729, 0.7654], ["Si", 0.2462, 0.2849, 0.178], ["Si", 0.8512, 0.7756, 0.9094], ["Si", 0.6793, 0.3509, 0.2914], ["O", 0.559, 0.7382, 0.8747], ["Si", 0.8354, 0.1848, 0.9867], ["O", 0.6998, 0.2325, 0.2229], ["O", 0.8497, 0.754, 0.364], ["O", 0.6613, 0.1598, 0.8026], ["O", 0.4949, 0.233, 0.6702], ["Si", 0.2447, 0.5773, 0.475], ["O", 0.7251, 0.3321, 0.4233], ["Si", 0.5928, 0.2704, 0.7631], ["Ho", 0.6292, 0.7345, 0.0512], ["Si", 0.7786, 0.5448, 0.1386], ["O", 0.0863, 0.1005, 0.3637], ["O", 0.1458, 0.8311, 0.6282], ["O", 0.1636, 0.5171, 0.045], ["O", 0.7952, 0.6659, 0.5742], ["Si", 0.4028, 0.0078, 0.0012], ["Ho", 0.0199, 0.4546, 0.2803], ["O", 0.6127, 0.5546, 0.7327], ["Si", 0.8853, 0.6684, 0.4658], ["Si", 0.7433, 0.1147, 0.1644], ["O", 0.8932, 0.1094, 0.8861], ["Ho", 0.0606, 0.0998, 0.1761], ["O", 0.5504, 0.7964, 0.2013], ["O", 0.9056, 0.5003, 0.1017], ["O", 0.4516, 0.1655, 0.317], ["Si", 0.4366, 0.3024, 0.3386], ["O", 0.7273, 0.9354, 0.5058], ["O", 0.7858, 0.6573, 0.8691], ["O", 0.1327, 0.14, 0.0009], ["Si", 0.3807, 0.072, 0.2415], ["Ho", 0.2389, 0.7226, 0.7621], ["O", 0.8626, 0.8492, 0.7894], ["O", 0.9308, 0.3049, 0.335], ["Ho", 0.95, 0.792, 0.1799], ["O", 0.5503, 0.358, 0.8616], ["O", 0.1301, 0.1045, 0.717], ["O", 0.4231, 0.322, 0.473], ["Si", 0.2461, 0.1952, 0.9552], ["Ho", 0.68, 0.8511, 0.3419], ["Si", 0.0217, 0.9847, 0.39], ["Ho", 0.7279, 0.0024, 0.8467], ["Ho", 0.9859, 0.5466, 0.9305], ["Ho", 0.0452, 0.4869, 0.6321], ["O", 0.2904, 0.3024, 0.0426], ["O", 0.0645, 0.3171, 0.704], ["O", 0.2301, 0.7143, 0.4388], ["O", 0.7831, 0.6833, 0.1623], ["Ho", 0.3862, 0.7737, 0.2902], ["O", 0.4521, 0.0536, 0.122], ["O", 0.7107, 0.1204, 0.024], ["Si", 0.8245, 0.0248, 0.5399], ["O", 0.1137, 0.3106, 0.1927], ["O", 0.7017, 0.3423, 0.7022], ["O", 0.6031, 0.8989, 0.7399], ["O", 0.8923, 0.3306, 0.5626], ["Ho", 0.0269, 0.9564, 0.7227], ["O", 0.0775, 0.6538, 0.2011], ["O", 0.5105, 0.9474, 0.935], ["O", 0.5972, 0.5356, 0.4836], ["O", 0.1078, 0.8752, 0.3995], ["Si", 0.472, 0.5556, 0.7188], ["O", 0.4632, 0.6595, 0.6227], ["O", 0.9603, 0.7305, 0.9801], ["Si", 0.1688, 0.8684, 0.9936], ["O", 0.8424, 0.0622, 0.6741], ["O", 0.8816, 0.1561, 0.1205], ["O", 0.7441, 0.464, 0.2467], ["O", 0.8287, 0.3134, 0.9362], ["O", 0.3551, 0.1148, 0.9263], ["O", 0.5442, 0.3739, 0.2911]]}, "structure_after_r2scan": {"lattice_angstrom": [[11.493, -0.371, 0.083], [-0.371, 11.85, 0.045], [0.083, 0.045, 11.369]], "sites_fractional": [["O", 0.2692, 0.1398, 0.1931], ["O", 0.1937, 0.7333, 0.9954], ["O", 0.3594, 0.956, 0.3048], ["O", 0.8947, 0.5271, 0.4776], ["Si", 0.4991, 0.844, 0.835], ["Si", 0.8716, 0.2805, 0.4415], ["Ho", 0.6876, 0.4244, 0.8827], ["Si", 0.509, 0.6242, 0.4919], ["O", 0.251, 0.2613, 0.8212], ["O", 0.0161, 0.6949, 0.536], ["O", 0.3727, 0.8366, 0.7841], ["Si", 0.3865, 0.314, 0.6003], ["O", 0.3348, 0.3512, 0.2517], ["O", 0.7552, 0.8569, 0.9864], ["O", 0.9539, 0.9753, 0.5202], ["Si", 0.1242, 0.7873, 0.4991], ["Ho", 0.7414, 0.4608, 0.5868], ["O", 0.101, 0.5734, 0.8143], ["O", 0.1498, 0.5034, 0.4158], ["Ho", 0.2252, 0.4526, 0.8822], ["O", 0.3829, 0.5818, 0.4326], ["Ho", 0.891, 0.2521, 0.7425], ["O", 0.0862, 0.9095, 0.0981], ["Si", 0.162, 0.249, 0.7092], ["O", 0.303, 0.9251, 0.0279], ["O", 0.2517, 0.2617, 0.5995], ["Si", 0.2065, 0.6443, 0.1086], ["O", 0.686, 0.5262, 0.0442], ["O", 0.3575, 0.5763, 0.8276], ["O", 0.5483, 0.7434, 0.4306], ["O", 0.8419, 0.1454, 0.4497], ["O", 0.7021, 0.0169, 0.2427], ["O", 0.9181, 0.9388, 0.2773], ["Ho", 0.6685, 0.7114, 0.7209], ["O", 0.2164, 0.5905, 0.6131], ["O", 0.1361, 0.8876, 0.8577], ["O", 0.3277, 0.6733, 0.1709], ["O", 0.3912, 0.4309, 0.6742], ["O", 0.8675, 0.475, 0.7525], ["Si", 0.2556, 0.2758, 0.1635], ["Si", 0.8513, 0.7915, 0.9116], ["Si", 0.6904, 0.3572, 0.3004], ["O", 0.5417, 0.7255, 0.8877], ["Si", 0.8367, 0.1873, 0.9905], ["O", 0.71, 0.2474, 0.2225], ["O", 0.8595, 0.7357, 0.3702], ["O", 0.6112, 0.1159, 0.7898], ["O", 0.4783, 0.2332, 0.6545], ["Si", 0.2466, 0.5897, 0.473], ["O", 0.7365, 0.3319, 0.4338], ["Si", 0.5771, 0.2377, 0.7572], ["Ho", 0.629, 0.7211, 0.056], ["Si", 0.7879, 0.5459, 0.1418], ["O", 0.0829, 0.0829, 0.3447], ["O", 0.1501, 0.847, 0.6237], ["O", 0.1835, 0.5162, 0.055], ["O", 0.7874, 0.6693, 0.5887], ["Si", 0.4163, 0.0093, 0.0017], ["Ho", 0.0538, 0.4522, 0.2448], ["O", 0.5924, 0.5305, 0.7586], ["Si", 0.8827, 0.6627, 0.484], ["Si", 0.7378, 0.1253, 0.1713], ["O", 0.8883, 0.1131, 0.888], ["Ho", 0.0615, 0.0907, 0.1588], ["O", 0.5683, 0.8005, 0.2046], ["O", 0.9158, 0.5088, 0.0985], ["O", 0.4488, 0.1738, 0.3227], ["Si", 0.438, 0.3088, 0.3339], ["O", 0.7267, 0.945, 0.4974], ["O", 0.7884, 0.6714, 0.8636], ["O", 0.1467, 0.1258, 0.9843], ["Si", 0.3853, 0.0746, 0.2431], ["Ho", 0.2238, 0.7289, 0.7682], ["O", 0.8775, 0.8713, 0.7962], ["O", 0.9437, 0.3272, 0.3311], ["Ho", 0.9654, 0.7761, 0.1906], ["O", 0.5416, 0.3151, 0.8672], ["O", 0.0699, 0.144, 0.7076], ["O", 0.4146, 0.3428, 0.4663], ["Si", 0.2659, 0.1868, 0.9411], ["Ho", 0.7082, 0.8554, 0.3355], ["Si", 0.0081, 0.9726, 0.3833], ["Ho", 0.724, 0.9997, 0.843], ["Ho", 0.9434, 0.566, 0.9107], ["Ho", 0.0345, 0.4985, 0.6172], ["O", 0.3008, 0.2974, 0.0266], ["O", 0.0877, 0.3588, 0.7366], ["O", 0.2335, 0.7256, 0.4381], ["O", 0.7892, 0.6822, 0.161], ["Ho", 0.4062, 0.7836, 0.2988], ["O", 0.4642, 0.0621, 0.1233], ["O", 0.7054, 0.1293, 0.0274], ["Si", 0.8243, 0.0356, 0.5373], ["O", 0.1203, 0.2947, 0.1742], ["O", 0.7007, 0.3094, 0.7092], ["O", 0.6084, 0.8772, 0.7444], ["O", 0.9177, 0.3281, 0.5674], ["Ho", 0.0303, 0.9637, 0.7199], ["O", 0.0958, 0.6516, 0.2014], ["O", 0.5181, 0.9396, 0.9405], ["O", 0.5993, 0.5289, 0.4975], ["O", 0.0867, 0.8619, 0.3893], ["Si", 0.4539, 0.5446, 0.7298], ["O", 0.4748, 0.6507, 0.6339], ["O", 0.9559, 0.7434, 0.9855], ["Si", 0.1736, 0.8719, 0.9939], ["O", 0.8311, 0.0739, 0.6737], ["O", 0.8838, 0.1568, 0.1246], ["O", 0.758, 0.4737, 0.2599], ["O", 0.8377, 0.3136, 0.9364], ["O", 0.374, 0.1097, 0.9181], ["O", 0.5551, 0.3784, 0.2918]]}, "run_times": ["r²SCAN and HSE06 on the channel in our DFT code, 2 runs (3 to 12 atoms): 17 to 235 s each on 16 vCPUs (AMD EPYC, Intel Xeon).", "melt, quench and vibrations of the glass with PET-MAD, 6 runs (112 atoms): 2,403 to 2,603 s each on 4 vCPUs (AMD EPYC).", "r²SCAN relaxation of the glass in our DFT code, 6 runs (112 atoms): 119 to 552 s each on 16 vCPUs (AMD EPYC, Intel Xeon).", "levels of the glass in our DFT code, once with HSE06 and twice with dielectric-dependent PBE0, 6 runs (112 atoms): 223 to 451 s each on 16 vCPUs (AMD EPYC, Intel Xeon).", "melt and quench of the film with PET-MAD, 16 runs (166 atoms): 2,408 to 3,387 s each on 4 vCPUs (AMD EPYC).", "relaxation of the sheet on the film with PET-MAD and D3, 16 runs (202 atoms): 438 to 1,472 s each on 4 vCPUs (AMD EPYC).", "r²SCAN+rVV10 relaxation of the stack in our DFT code, 16 runs (202 atoms): 120 to 511 s each on 16 vCPUs (AMD EPYC, Intel Xeon)."]}